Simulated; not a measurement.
{"formula": "Na2AlBr5", "space_group": "Cmcm", "property": "spin–orbit splittings at the band edges", "method": {"name": "r²SCAN with spin–orbit coupling", "program": "dft", "known_error": "In our tests on 11 semiconductors with no atom heavier than tellurium, r²SCAN's split-off energies were typically 5% under the measured ones (in Carrier and Wei, arXiv:cond-mat/0403409), while its gaps are usually too narrow, and its spin splittings have had only one test against measurement (Sakano et al., arXiv:1205.3005)."}, "notes": ["The bands, and so the gap, were made self-consistent with spin–orbit coupling, with no atom moved.", "The crystal has an inversion, which with time reversal keeps every level twofold, so no band's spins are split.", "Coordinates of k are in the reciprocal axes of the conventional cell.", "The remaining notes are on the crystal's structure and ground state.", "The gap of a halide in r²SCAN+rVV10 is typically 25 to 35% too narrow, by our tests."], "values": {"r²SCAN_gap_without_the_coupling_eV": 3.58, "r²SCAN_gap_with_the_coupling_eV": 3.52, "valence_top_at": "zone-boundary point k = (0.5, 0.5, 0)", "conduction_bottom_at": "Γ", "valence_spin_splitting_meV": 0, "valence_spin_splitting_coefficient_α_eV_Å": 0, "conduction_spin_splitting_meV": 0, "conduction_spin_splitting_coefficient_α_eV_Å": 0}, "structure": {"cell": {"a": 5.558, "b": 13.266, "c": 12.963}, "sites": [["Na", "8f", 0, 0.1621, 0.0743], ["Al", "4c", 0, 0.8142, 0.25], ["Br", "4c", 0, 0.3012, 0.25], ["Br", "8f", 0, 0.0585, 0.6187], ["Br", "8f", 0, 0.3184, 0.6143]], "relaxed_in": "r²SCAN+rVV10", "starting_structure": "a guess, made by putting other elements into a known structure and scaling its cell"}, "ground_state": {"method": "r²SCAN+rVV10", "program": "dft", "energy_above_hull_meV_per_atom": 122, "magnetic_order": "none"}, "notes_on_the_results": {"notes": ["Without the coupling, neither edge is a threefold level that lies clear of the other bands, so no split-off energy is given."]}, "run_times": {"this_property": ["r²SCAN single point, 2 runs (16 atoms): 12 s (24 k-points) and 20 s (80 k-points) on 4 vCPUs (Intel Xeon).", "r²SCAN single point with band energies (16 atoms, 24 k-points, bands at 49 k-points): 11 s on 16 vCPUs (Intel Xeon).", "r²SCAN single point with band energies (16 atoms, 24 k-points, bands at 9 k-points): 14 s on 4 vCPUs (Intel Xeon).", "r²SCAN+SOC single point with band energies (16 atoms, 24 k-points, with a search for the band edges over many further k-points): 18 s on 16 vCPUs (Intel Xeon).", "Together these used 11 vCPU-minutes."]}}